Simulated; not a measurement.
{"formula": "PdZrTe2", "space_group": "P2_1/c", "property": "orbital make-up of the electronic states", "method": {"name": "r²SCAN+rVV10, with Löwdin's projections of the states", "program": "our DFT code", "known_error": "In our tests on 61 crystals, our DFT code and VASP agreed within 0.05 eV on a centre and 1 point on a share nine times in ten, but another choice of orbitals often changes a share by 10 to 60% of itself, and typically moves a centre by 0.1 eV, or by 0.3 for an early metal's d and 0.7 for a metal's p."}, "notes": ["Our DFT code projects the states on free atoms' orbitals, made orthogonal by Löwdin's method, and our own script averages over energy, so counts and shares are approximate.", "A shell's centre is the mean energy of the middle 80% of its filled states, over all its element's atoms, and its marks are the means around their 10% and 90% points. Its count includes its share of the bonds, so a formally empty shell has one too.", "Energies are from the Fermi level, and states are counted down to −12 eV, or −17 for Zr 4d, Te 5s and Te 5p. A shell may have gaps between its marks, so its centre is a mean and needn't be a level. Weight in a distant band can pull a mark far out, and the centre too.", "Densities of states are of both spins, and are converged to about 5%, except beside narrow peaks and in dips. Those at the Fermi level are averaged over about 0.1 eV, so beside a steep edge they take in its tail.", "The rest of the states lies in shells that aren't named, such as most elements' outer s, or in no orbital, as between the atoms. Most metals' empty p shells aren't projected on, so their neighbours' counts and shares take in part of that weight.", "These states are calculated without spin–orbit coupling, which would split Te 5p."], "caution": "The crystal's structure or ground state is in some doubt; see the notes after the results.", "structure": {"cell": {"a": 8.319, "b": 6.876, "c": 8.519, "beta": 117.49}, "sites": [["Pd", "4e", 0.1118, 0.1559, 0.0627], ["Zr", "4e", 0.0287, 0.5309, 0.8113], ["Te", "4e", 0.2283, 0.7379, 0.1574], ["Te", "4e", 0.3181, 0.2486, 0.9034]], "relaxed_in": "r²SCAN+rVV10", "starting_structure": "a calculated one from the Alexandria database"}, "values": {"filled_shells": {"Pd 4d": {"electrons_per_atom": 9.3, "centre_eV": -3.4, "lower_mark_eV": -4.9, "upper_mark_eV": -1.4}, "Zr 4d": {"electrons_per_atom": 2.9, "centre_eV": -2.7, "lower_mark_eV": null, "upper_mark_eV": -0.8}, "Te 5s": {"electrons_per_atom": 1.8, "centre_eV": -11.31, "lower_mark_eV": -12.0, "upper_mark_eV": -7.0}, "Te 5p": {"electrons_per_atom": 4.3, "centre_eV": -2.88, "lower_mark_eV": -5.0, "upper_mark_eV": -0.8}}, "states_at_the_fermi_level_per_eV_per_atom": 0.12, "mean_states_per_eV_per_atom_in_ranges_from_the_fermi_level": {"−1.5 to 0 eV": 0.72, "−0.3 to 0 eV": 0.18, "0 to 0.3 eV": 0.15, "0 to 1.5 eV": 0.44}, "shares_at_the_fermi_level_percent": {"Zr 4d": 46, "Te 5p": 34, "Pd 4d": 16, "Te 5s": 1, "the rest": 3}, "states_at_the_fermi_level_per_eV_per_atom_of_its_element": {"Pd 4d": 0.08, "Zr 4d": 0.22, "Te 5s": 0.001, "Te 5p": 0.082}}, "ground_state": {"method": "r²SCAN+rVV10", "program": "our DFT code", "energy_above_hull_meV_per_atom": 23, "magnetic_order": "none"}, "notes_on_the_results": {"notes": ["Part of Zr 4d lies far down, among the s bands, which pull its lower mark down to −6.8 eV, so that isn't given as a value.", "Within 1.5 eV of the Fermi level the density of states, per eV and atom and averaged over about 0.1 eV, is highest (1.21) at −1.20 eV. Within 1.5 eV of the Fermi level it is lowest (0.11) at −0.05 eV.", "The remaining notes are on the crystal's structure and ground state.", "Another structure of this formula, one built by analogy with a form of PdThTe₂, in space group P3m1, lies 23 meV per atom below the crystal.", "The ground state's bands, in r²SCAN+rVV10, touch or overlap only slightly, and that functional can close a real gap."]}, "run_times": {"this_property": ["Our DFT code, r²SCAN+rVV10 single point with density of states (16 atoms, 5×5×5 k-mesh, 810-point k-mesh for the density of states): 2.7 min on 16 vCPUs (Intel Xeon)."]}}